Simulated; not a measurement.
{"formula": "SrIrPdGa2", "space_group": "I-4m2", "property": "Mössbauer parameters", "of": {"nucleus": "193Ir"}, "method": {"name": "r²SCAN", "program": "dft", "known_error": "These runs use's own PAW data, which differ from the ground state's."}, "notes": ["Spin–orbit coupling is left out, which can move the gradients at and beside Ir. In our tests it moved some heavy elements' by next to nothing, and Bi's in Bi₂Se₃ by over half."], "structure": {"cell": {"a": 4.26, "c": 10.714}, "sites": [["Sr", "2a", 0, 0, 0], ["Ir", "2c", 0, 0.5, 0.25], ["Pd", "2d", 0, 0.5, 0.75], ["Ga", "4e", 0, 0, 0.3702]], "relaxed_in": "r²SCAN", "starting_structure": "a calculated one from the Alexandria database"}, "values": {"sites": {"Ir": {"isomer_shift_mm_per_s": -0.29, "quadrupole_splitting_mm_per_s": 0.43, "Vzz_1e21_V_per_m2": 2.81, "asymmetry": 0, "Vzz_axis": "along c"}}}, "ground_state": {"method": "r²SCAN", "program": "dft", "energy_above_hull_meV_per_atom": 30, "magnetic_order": "none"}, "notes_on_the_results": {"notes": ["The parameters are for atoms at rest. Velocities are for the γ ray of 73 keV. The splitting has the sign of eQVzz, for the ground level's tabulated quadrupole moment Q of +751 mb (Stone, IAEA, INDC(NDS)-0833, 2021).", "By Löwdin's projections in the DFT code, Ir's d orbitals hold 8.12 electrons, and dxy + dx²−y² − (dxz + dyz)/2 − dz² is −0.11, with z along the axis of Vzz. These counts move charge from anions to cations, so they compare only between sites with like neighbours, and to about 0.03 electron. A positive imbalance makes Vzz more positive, but uneven p orbitals, which aren't counted, often outweigh it.", "The isomer shift is against Ir metal, from the density at the nucleus by a straight line that is fitted to the measured shifts of 7 sites. So few sites make the known error itself unsure, and five of them are complex ions, which we calculated in salts of our own choice."]}, "run_times": {"this_property": ["r²SCAN single point with electric field gradients (5 atoms, 4,000 k-points): 48 s on 4 vCPUs (Intel Xeon).", "r²SCAN single point with electric field gradients on a coarser k-mesh as a check (5 atoms, 1,944 k-points): 24 s on 4 vCPUs (Intel Xeon).", "r²SCAN single point (5 atoms, 864 k-points): 20 s on 4 vCPUs (Intel Xeon).", "Together these used 6.1 vCPU-minutes."]}}